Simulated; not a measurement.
{"formula": "Ag5MnCl8", "space_group": "I-4", "property": "relaxed structure and formation energy", "method": {"name": "r²SCAN+U+rVV10 (U = 1.7 eV on Mn)", "program": "dft", "known_error": "On oxides and halides with a U in our tests, it missed measured formation enthalpies by 0.03 eV per atom and volumes by 2% on average. Its competing phases and elements may have used any of our builds. Put on one zero, their energies agreed within 0.13 meV per atom in nine of ten, but about one magnetic run in fifty ended in another state."}, "notes": ["A learned potential took the relaxation's first steps, and DFT finished it. No distortion of lower symmetry was looked for, except any that an order of spins or orbitals brings, so the crystal may be unstable against one.", "The hull is built from a list of measured and predicted phases of these elements, in the same method. Most of those were relaxed by a learned potential and then loosely by DFT, which in a few left the potential's cell as it was.", "The energies of the metals with a U, and of O₂, F₂ and Cl₂, each have a shift that is fitted to measured formation enthalpies.", "The states at the Fermi level are averaged over about 0.1 eV.", "A label such as Ag1 counts that element's sites, in the structure's order.", "The formation energy is relative to fcc Ag, Mn's fitted energy and Cl₂'s fitted energy.", "Our list of phases has no other structure of this formula, so none was compared.", "r²SCAN+U+rVV10 can choose the wrong magnetic order, or give one to a crystal that really has none."], "caution": "Some of these results are doubtful; see the notes after them.", "structure": {"cell": {"a": 8.681, "c": 8.13}, "sites": [["Ag", "2a", 0, 0, 0], ["Ag", "8g", 0.2414, 0.3108, 0.8742], ["Mn", "2c", 0, 0.5, 0.25], ["Cl", "8g", 0.033, 0.7683, 0.3408], ["Cl", "8g", 0.0476, 0.714, 0.9104]], "relaxed_in": "r²SCAN+U+rVV10 (U = 1.7 eV on Mn)", "before_relaxation": {"source": "a calculated one from the Alexandria database", "space_group": "I-4", "cell": {"a": 9.579, "c": 7.863}, "sites": [["Ag", "2a", 0, 0, 0], ["Ag", "8g", 0.2242, 0.2649, 0.8844], ["Mn", "2c", 0, 0.5, 0.25], ["Cl", "8g", 0.0401, 0.7174, 0.3623], ["Cl", "8g", 0.0732, 0.757, 0.8739]]}}, "values": {"formation_energy_eV_per_atom": -0.787, "energy_above_hull_meV_per_atom": 39, "band_gap_eV": 0.0, "states_at_fermi_level_per_eV_per_atom": 0.53, "unenhanced_sommerfeld_coefficient_mJ_per_K2_per_mol_of_atoms": 1.24, "density_g_per_cm3": 4.76, "volume_Å3_per_atom": 21.88, "magnetic_order": "ferromagnetic", "kind_of_order_is_decided_in_this_method": false, "net_moment_μB_per_formula_unit": 4.89, "dimensions_of_bonding": 3, "is_polar": false, "nearest_neighbours_Å": {"Mn–Cl": 2.46, "Ag–Cl": 2.53}, "neighbours": {"Ag1": "4 Cl at 2.62 Å [AgCl₄, with angles of 94 and 148°]", "Ag2": "6 Cl at 2.53 to 2.98 Å [AgCl₆ octahedron, uneven bonds, angles 74 to 122°]", "Mn": "4 Cl at 2.46 Å [MnCl₄, with angles of 95 and 145°]", "Cl1": "1 Mn at 2.46 Å and 3 Ag (1 at 2.57, 1 at 2.70 and 1 at 2.98 Å)", "Cl2": "4 Ag at 2.53 to 2.90 Å"}, "shortest_distances_of_other_pairs_Å": {"Ag–Ag": 3.57, "Ag–Mn": 3.65}, "lowest_mixture_of_other_formulas": [{"formula": "Ag5Cl6", "space_group": "C2/m", "share_of_atoms": 0.786, "formation_energy_eV_per_atom": -0.605, "structure_is_from": "Alexandria"}, {"formula": "MnCl2", "space_group": "R-3m", "share_of_atoms": 0.214, "formation_energy_eV_per_atom": -1.635, "structure_is_from": "the Materials Project"}], "energy_above_that_mixture_meV_per_atom": 39}, "notes_on_the_results": {"notes": ["Another state ties with parallel spins, which are shown by convention.", "The crystal's relaxation moved far from the starting structure.", "Through its 4 Cl, Ag1 shares edges with 4 Ag, and corners with 4 Ag (Ag–Cl–Ag 103°). Through its 6 Cl, Ag2 shares edges with 3 Ag and 1 Mn, and corners with 9 Ag (Ag–Cl–Ag 103 to 150°) and 1 Mn. Through its 4 Cl, Mn shares edges with 4 Ag, and corners with 4 Ag.", "The magnetic order is undecided, since the lowest states are too close to rank with confidence. The spins lie 7.4 Å or more apart and hardly couple, so they would be paramagnetic at all but the lowest temperatures.", "Occupations of the d shells' natural orbitals, out of 1 for each spin, with U = 1.7 eV on Mn: Mn, majority 1.00 × 3, 0.99 × 2 and minority 0.10, 0.04 × 2, 0.03 × 2.", "The electrons with a U may settle in several states, and this is the lowest that a search found in this cell.", "Its Fermi level lies about 0.2 eV below a gap of about 2.3 eV, with 1 hole between them for every 14 atoms.", "The crystal comes out as a metal with its U, which suits insulators: a U favours moments, and an order of charges or orbitals that would open a gap can be missed."]}, "run_times": {"relaxation_and_ground_state": ["The learned potential PET-OMat, first guess at the structure, which DFT may not use (14 atoms): 10 s on 4 vCPUs (Intel Xeon).", "r²SCAN+U+rVV10 single point, 5 runs (14 atoms, spin-polarised): from 16 s (3×3×3 k-mesh) to 32 s (3×3×3 k-mesh, light settings) on 4 vCPUs (Intel Xeon), summing to 2.0 min.", "r²SCAN+U+rVV10 single point, 22 runs (spin-polarised): from 6 s (14 atoms, 96 k-points, light settings) to 4.3 min (28 atoms, 180 k-points) on 16 vCPUs, summing to 13 min.", "r²SCAN+U+rVV10 search for the lowest filling of the orbitals, 2 runs (14 atoms, 2×2×2 k-mesh, spin-polarised, light settings): 25 to 42 s each on 4 vCPUs (Intel Xeon).", "r²SCAN+U+rVV10 relaxation, 2 runs (14 atoms, spin-polarised): 23 s (5×5×5 k-mesh, 2 steps) and 43 s (108 k-points, 11 steps) on 16 vCPUs (Intel Xeon).", "r²SCAN+U+rVV10 single point with band energies, 2 runs (14 atoms, 360 k-points, spin-polarised): 43 s (bands at 4 k-points) and 1.8 min (bands at 130 k-points) on 16 vCPUs (Intel Xeon).", "Together these used 4.7 vCPU-hours."]}}